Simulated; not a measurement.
{"formula": "PrCu3Mn4O12", "space_group": "Im-3", "property": "electric field gradients and quadrupole couplings", "method": {"name": "r²SCAN+U (U = 3 eV on Cu and 1.7 eV on Mn)", "program": "our DFT code", "known_error": "In our tests on 74 crystals, none a known magnet or with a U, 83 quadrupole couplings lay typically 10% from the measured ones, but small ones can be far off, and in four salts with nearly degenerate d orbitals Fe's Mössbauer splittings were mostly 1.6 to 3 times too large."}, "notes": ["The gradients are for atoms at rest. Vzz is the tensor's principal value of largest size. A coupling is the size of eQVzz/h, for the isotope's tabulated quadrupole moment Q (Stone, IAEA, INDC(NDS)-0833, 2021).", "The gradients are those of the magnetic state, whose order, uneven filling of the orbitals or slight distortion can give a site a gradient or an asymmetry that the structure's symmetry forbids. Where it makes a site's atoms differ, the largest is given. An NQR line leaves out the hyperfine field of that order, which would split it.", "In our tests on five metals of lanthanides with 4f in the core, each relaxed in both codes, our DFT code's and VASP's gradients at atoms other than the lanthanide and Pt differed by up to a quarter, and small ones and their asymmetries by more.", "Any hyperfine field from the 4f moments of Pr is left out.", "The remaining notes are on the crystal's structure and ground state.", "Pr is calculated as trivalent, with its 4f electrons held in the core, so their moment and levels are left out. Its PAW file is pslibrary's, regenerated with an added f projector that was set by agreement with VASP.", "r²SCAN+U can choose the wrong magnetic order, or give one to a crystal that really has none."], "caution": "Some of these results are doubtful; see the notes after them.", "values": {"sites": {"Pr": {"Vzz_1e21_V_per_m2": 0.0}, "Cu": {"Vzz_1e21_V_per_m2": -10.2, "asymmetry": 0.17, "Vzz_axis": "along ⟨100⟩", "isotope": "63Cu", "quadrupole_coupling_size_MHz": 54.3, "highest_NQR_line_MHz": 27.3}, "Mn": {"Vzz_1e21_V_per_m2": -0.87, "asymmetry": 0.0, "isotope": "55Mn", "quadrupole_coupling_size_MHz": 6.95, "highest_NQR_line_MHz": 2.09}, "O": {"Vzz_1e21_V_per_m2": -8.48, "asymmetry": 0.87, "isotope": "17O", "quadrupole_coupling_size_MHz": 5.25, "highest_NQR_line_MHz": 1.42}}}, "structure": {"cell": {"a": 7.309}, "sites": [["Pr", "2a", 0, 0, 0], ["Cu", "6b", 0, 0.5, 0.5], ["Mn", "8c", 0.25, 0.25, 0.25], ["O", "24g", 0, 0.1812, 0.301]], "relaxed_in": "r²SCAN+U (U = 3 eV on Cu and 1.7 eV on Mn)", "starting_structure": "a calculated one from the Materials Project"}, "ground_state": {"method": "r²SCAN+U", "program": "our DFT code", "energy_above_hull_meV_per_atom": 0, "magnetic_order_without_4f_moments": "ferrimagnetic"}, "notes_on_the_results": {"notes": ["By Löwdin's projections, Cu's d orbitals hold 9.29 electrons, and dxy + dx²−y² − (dxz + dyz)/2 − dz² is −0.62, with z along the axis of Vzz. These counts move charge from anions to cations, so they compare only between sites with like neighbours, and to about 0.03 electron. A positive imbalance makes Vzz more positive, but uneven p orbitals, which aren't counted, often outweigh it.", "At Mn and O, a coarser mesh of k-points may change the gradient by up to a quarter, or by 0.04 × 10²¹ V/m² where it is small.", "Where the asymmetry is near 1, Vzz's sign and axis say little.", "The remaining notes are on the crystal's structure and ground state.", "The electrons with a U may settle in several states, and this is the lowest that a search found in this cell.", "The crystal comes out as a metal with its U, which suits insulators: a U favours moments, and an order of charges or orbitals that would open a gap can be missed."]}, "run_times": {"this_property": ["Our DFT code, r²SCAN+U single point with electric field gradients, 2 runs (20 atoms, spin-polarised): 26 s (8×8×8 k-mesh) and 34 s (864 k-points) on 16 vCPUs (AMD EPYC).", "Our DFT code, r²SCAN+U single point (20 atoms, 8×8×8 k-mesh, spin-polarised): 22 s on 16 vCPUs (AMD EPYC).", "Together these used 22 vCPU-minutes."]}}